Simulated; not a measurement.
{"formula": "(NH4)4(HTeOF3)(HTeSO5F3)(SO4)", "space_group": "P1", "property": "electric field gradients and quadrupole couplings", "method": {"name": "r²SCAN+rVV10", "program": "dft", "known_error": "In our tests on 74 crystals, 83 quadrupole couplings of various elements lay typically 10% from the measured ones, and within 25% four times in five, though small ones can be far off."}, "notes": ["The gradients are for atoms at rest. Vzz is the tensor's principal value of largest size. A coupling is the size of eQVzz/h, for the isotope's tabulated quadrupole moment Q (Stone, IAEA, INDC(NDS)-0833, 2021). A site's number counts its element's sites in the structure's order.", "Spin–orbit coupling is left out, which can move the gradients at and beside Te. In our tests it moved some heavy elements' by next to nothing, and Bi's in Bi₂Se₃ by over half.", "Our tests had no ²H, and no ¹⁴N in a molecule. Where water or a CH₃, NH₃ or NH₄ group turns, a measured coupling is an average, and can be far smaller.", "The remaining notes are on the crystal's structure and ground state.", "In a crystal of molecules, the gap in r²SCAN+rVV10 was typically 35 to 45% narrower than by G₀W₀ in our tests.", "With spin–orbit coupling a gap in r²SCAN+rVV10 is usually too narrow, so it needn't be nearer the real one than the gap without."], "caution": "Some of these results are doubtful; see the notes after them.", "structure": {"cell": {"a": 6.918, "b": 7.445, "c": 8.442, "alpha": 78.51, "beta": 89.6, "gamma": 73.55}, "sites": [["N", "1a", 0, 0, 0], ["N", "1a", 0.0538, 0.9603, 0.4811], ["N", "1a", 0.5386, 0.5809, 0.5087], ["N", "1a", 0.6059, 0.5425, 0.0115], ["H", "1a", 0.0036, 0.0617, 0.5496], ["H", "1a", 0.1119, 0.8913, 0.0681], ["H", "1a", 0.078, 0.8241, 0.5486], ["H", "1a", 0.0526, 0.1148, 0.9521], ["H", "1a", 0.1369, 0.4602, 0.9724], ["H", "1a", 0.186, 0.9752, 0.4317], ["H", "1a", 0.4032, 0.574, 0.5564], ["H", "1a", 0.49, 0.6498, 0.9467], ["H", "1a", 0.5189, 0.7105, 0.4314], ["H", "1a", 0.5527, 0.431, 0.0685], ["H", "1a", 0.5905, 0.4674, 0.4527], ["H", "1a", 0.6421, 0.5673, 0.6011], ["H", "1a", 0.6707, 0.5934, 0.0952], ["H", "1a", 0.7112, 0.4995, 0.9295], ["H", "1a", 0.7852, 0.7782, 0.7432], ["H", "1a", 0.9441, -0.0481, 0.9095], ["H", "1a", 0.8855, 0.0399, 0.0762], ["H", "1a", 0.9456, 0.9833, 0.3897], ["Te", "1a", 0.1227, 0.466, 0.2585], ["Te", "1a", 0.4934, 0.0675, 0.7419], ["S", "1a", 0.033, 0.4314, 0.6906], ["S", "1a", 0.5543, 0.1201, 0.3209], ["O", "1a", -0.0082, 0.3098, 0.5862], ["O", "1a", 0.1476, 0.5583, 0.6062], ["O", "1a", 0.1508, 0.309, 0.8412], ["O", "1a", 0.1184, 0.5645, 0.0329], ["O", "1a", 0.427, 0.2765, 0.1879], ["O", "1a", 0.4381, 0.9871, 0.3868], ["O", "1a", 0.5992, 0.2126, 0.4515], ["O", "1a", 0.7394, 0.0252, 0.2515], ["O", "1a", 0.7663, 0.9143, 0.7502], ["O", "1a", 0.8388, 0.5513, 0.7401], ["F", "1a", -0.0028, 0.2805, 0.1959], ["F", "1a", 0.2142, 0.7033, 0.2568], ["F", "1a", 0.4136, 0.824, 0.7423], ["F", "1a", 0.4759, 0.9821, 0.9672], ["F", "1a", 0.6161, 0.2487, 0.8084], ["F", "1a", 0.8458, 0.6253, 0.2564]], "relaxed_in": "r²SCAN+rVV10", "starting_structure": "a calculated one from the Materials Project"}, "values": {"sites": {"N1": {"Vzz_1e21_V_per_m2": 0.41, "asymmetry": 0.86, "Vzz_axis": "at 35° to the line to its nearest atom, an H", "isotope": "14N", "quadrupole_coupling_size_MHz": 0.202, "highest_NQR_line_MHz": 0.195}, "N2": {"Vzz_1e21_V_per_m2": -0.5, "asymmetry": 0.5, "Vzz_axis": "towards a neighbouring H", "isotope": "14N", "quadrupole_coupling_size_MHz": 0.245, "highest_NQR_line_MHz": 0.214}, "N3": {"Vzz_1e21_V_per_m2": -0.59, "asymmetry": 0.25, "Vzz_axis": "towards a neighbouring H", "isotope": "14N", "quadrupole_coupling_size_MHz": 0.291, "highest_NQR_line_MHz": 0.236}, "N4": {"Vzz_1e21_V_per_m2": -0.61, "asymmetry": 0.96, "Vzz_axis": "at 78° to the line to its nearest atom, an H", "isotope": "14N", "quadrupole_coupling_size_MHz": 0.304, "highest_NQR_line_MHz": 0.301}, "H1": {"Vzz_1e21_V_per_m2": 3.05, "asymmetry": 0.01, "isotope": "2H", "quadrupole_coupling_size_MHz": 0.211, "highest_NQR_line_MHz": 0.159}, "H2": {"Vzz_1e21_V_per_m2": 3.03, "asymmetry": 0.01, "isotope": "2H", "quadrupole_coupling_size_MHz": 0.209, "highest_NQR_line_MHz": 0.157}, "H3": {"Vzz_1e21_V_per_m2": 2.9, "asymmetry": 0.02, "isotope": "2H", "quadrupole_coupling_size_MHz": 0.2, "highest_NQR_line_MHz": 0.152}, "H4": {"Vzz_1e21_V_per_m2": 2.76, "asymmetry": 0.01, "isotope": "2H", "quadrupole_coupling_size_MHz": 0.191, "highest_NQR_line_MHz": 0.144}, "H5": {"Vzz_1e21_V_per_m2": 3.08, "asymmetry": 0.13, "isotope": "2H", "quadrupole_coupling_size_MHz": 0.213, "highest_NQR_line_MHz": 0.167}, "H6": {"Vzz_1e21_V_per_m2": 2.85, "asymmetry": 0.02, "isotope": "2H", "quadrupole_coupling_size_MHz": 0.197, "highest_NQR_line_MHz": 0.149}, "H7": {"Vzz_1e21_V_per_m2": 2.88, "asymmetry": 0.03, "isotope": "2H", "quadrupole_coupling_size_MHz": 0.199, "highest_NQR_line_MHz": 0.15}, "H8": {"Vzz_1e21_V_per_m2": 3.07, "asymmetry": 0.02, "isotope": "2H", "quadrupole_coupling_size_MHz": 0.212, "highest_NQR_line_MHz": 0.16}, "H9": {"Vzz_1e21_V_per_m2": 2.99, "asymmetry": 0.02, "isotope": "2H", "quadrupole_coupling_size_MHz": 0.207, "highest_NQR_line_MHz": 0.156}, "H10": {"Vzz_1e21_V_per_m2": 2.66, "asymmetry": 0.01, "isotope": "2H", "quadrupole_coupling_size_MHz": 0.184, "highest_NQR_line_MHz": 0.138}, "H11": {"Vzz_1e21_V_per_m2": 2.99, "asymmetry": 0.01, "isotope": "2H", "quadrupole_coupling_size_MHz": 0.207, "highest_NQR_line_MHz": 0.156}, "H12": {"Vzz_1e21_V_per_m2": 2.68, "asymmetry": 0.0, "isotope": "2H", "quadrupole_coupling_size_MHz": 0.185, "highest_NQR_line_MHz": 0.139}, "H13": {"Vzz_1e21_V_per_m2": 3.07, "asymmetry": 0.01, "isotope": "2H", "quadrupole_coupling_size_MHz": 0.212, "highest_NQR_line_MHz": 0.159}, "H14": {"Vzz_1e21_V_per_m2": 2.82, "asymmetry": 0.01, "isotope": "2H", "quadrupole_coupling_size_MHz": 0.195, "highest_NQR_line_MHz": 0.147}, "H15": {"Vzz_1e21_V_per_m2": 2.86, "asymmetry": 0.11, "isotope": "2H", "quadrupole_coupling_size_MHz": 0.198, "highest_NQR_line_MHz": 0.154}, "H16": {"Vzz_1e21_V_per_m2": 2.97, "asymmetry": 0.01, "isotope": "2H", "quadrupole_coupling_size_MHz": 0.205, "highest_NQR_line_MHz": 0.154}, "H17": {"Vzz_1e21_V_per_m2": 2.76, "asymmetry": 0.02, "isotope": "2H", "quadrupole_coupling_size_MHz": 0.19, "highest_NQR_line_MHz": 0.144}, "H18": {"Vzz_1e21_V_per_m2": 2.66, "asymmetry": 0.02, "isotope": "2H", "quadrupole_coupling_size_MHz": 0.184, "highest_NQR_line_MHz": 0.139}, "Te1": {"Vzz_1e21_V_per_m2": -56.1, "asymmetry": 0.07}, "Te2": {"Vzz_1e21_V_per_m2": -50.2, "asymmetry": 0.08}, "S1": {"Vzz_1e21_V_per_m2": -1.39, "asymmetry": 0.78, "isotope": "33S", "quadrupole_coupling_size_MHz": 2.33, "highest_NQR_line_MHz": 1.28}, "S2": {"Vzz_1e21_V_per_m2": 2.26, "asymmetry": 0.74, "isotope": "33S", "quadrupole_coupling_size_MHz": 3.79, "highest_NQR_line_MHz": 2.06}, "O1": {"Vzz_1e21_V_per_m2": 12.9, "asymmetry": 0.04, "isotope": "17O", "quadrupole_coupling_size_MHz": 8.01, "highest_NQR_line_MHz": 2.4}, "O2": {"Vzz_1e21_V_per_m2": 13.3, "asymmetry": 0.08, "isotope": "17O", "quadrupole_coupling_size_MHz": 8.22, "highest_NQR_line_MHz": 2.46}, "O3": {"Vzz_1e21_V_per_m2": 12.9, "asymmetry": 0.15, "isotope": "17O", "quadrupole_coupling_size_MHz": 7.99, "highest_NQR_line_MHz": 2.39}, "O4": {"Vzz_1e21_V_per_m2": -12.4, "asymmetry": 0.95, "isotope": "17O", "quadrupole_coupling_size_MHz": 7.67, "highest_NQR_line_MHz": 2.05}, "O5": {"Vzz_1e21_V_per_m2": 13.2, "asymmetry": 0.38, "isotope": "17O", "quadrupole_coupling_size_MHz": 8.15, "highest_NQR_line_MHz": 2.38}, "O6": {"Vzz_1e21_V_per_m2": 13.2, "asymmetry": 0.1, "isotope": "17O", "quadrupole_coupling_size_MHz": 8.15, "highest_NQR_line_MHz": 2.44}, "O7": {"Vzz_1e21_V_per_m2": 13.1, "asymmetry": 0.15, "isotope": "17O", "quadrupole_coupling_size_MHz": 8.08, "highest_NQR_line_MHz": 2.41}, "O8": {"Vzz_1e21_V_per_m2": 13.0, "asymmetry": 0.17, "isotope": "17O", "quadrupole_coupling_size_MHz": 8.07, "highest_NQR_line_MHz": 2.41}, "O9": {"Vzz_1e21_V_per_m2": 11.7, "asymmetry": 0.92, "isotope": "17O", "quadrupole_coupling_size_MHz": 7.25, "highest_NQR_line_MHz": 1.94}, "O10": {"Vzz_1e21_V_per_m2": 13.5, "asymmetry": 0.02, "isotope": "17O", "quadrupole_coupling_size_MHz": 8.38, "highest_NQR_line_MHz": 2.51}, "F1": {"Vzz_1e21_V_per_m2": 12.3, "asymmetry": 0.08}, "F2": {"Vzz_1e21_V_per_m2": 10.5, "asymmetry": 0.23}, "F3": {"Vzz_1e21_V_per_m2": 10.2, "asymmetry": 0.06}, "F4": {"Vzz_1e21_V_per_m2": 16.7, "asymmetry": 0.09}, "F5": {"Vzz_1e21_V_per_m2": 13.5, "asymmetry": 0.04}, "F6": {"Vzz_1e21_V_per_m2": 14.0, "asymmetry": 0.09}}}, "ground_state": {"method": "r²SCAN+rVV10", "program": "dft", "energy_above_hull_meV_per_atom": 0, "magnetic_order": "none"}, "notes_on_the_results": {"notes": ["By Löwdin's projections, N2's p orbital along the axis of Vzz holds 1.42 electrons, and the two across it 1.41 each on average; N3's p orbital along the axis of Vzz holds 1.42 electrons, and the two across it 1.41 each on average; N4's p orbital along the axis of Vzz holds 1.42 electrons, and the two across it 1.41 each on average. These counts move charge from anions to cations, so they compare only between sites with like neighbours, and to about 0.03 electron. In our tests an imbalance of under 0.2 electron followed the gradient poorly.", "Where the asymmetry is near 1, Vzz's sign and axis say little."]}, "run_times": {"this_property": ["r²SCAN+rVV10 single point with electric field gradients (42 atoms, 112 k-points): 35 s on 16 vCPUs (AMD EPYC).", "r²SCAN+rVV10 single point (42 atoms, 112 k-points): 57 s on 16 vCPUs (AMD EPYC).", "Together these used 25 vCPU-minutes."]}}